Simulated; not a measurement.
{"formula": "HgV4Te8", "space_group": "F-43m", "property": "relaxed structure and formation energy", "method": {"name": "r²SCAN+rVV10", "program": "dft"}, "notes": ["A learned potential took the relaxation's first steps, and DFT finished it. No distortion of lower symmetry was looked for, except any that an order of spins or orbitals brings, so the crystal may be unstable against one.", "The values with spin–orbit coupling rest on a further run, with no atom moved and the spins started along c. All the others leave it out.", "The hull is built from a list of measured and predicted phases of these elements, in the same method. Most of those were relaxed by a learned potential and then loosely by DFT, which in a few left the potential's cell as it was.", "In our tests the cohesive energies of 22 transition metals missed by 0.4 eV per atom on average, and a compound carries its elements' errors in proportion.", "A label such as Te1 counts that element's sites, in the structure's order.", "Our list of phases has no other structure of this formula, so none was compared.", "r²SCAN+rVV10 can give a metal moments that are too large, or that the real one lacks, and can choose the wrong order."], "values": {"formation_energy_eV_per_atom": -0.454, "energy_above_hull_meV_per_atom": 51, "cohesive_energy_eV_per_atom": 3.57, "band_gap_eV": 0.0, "states_at_fermi_level_per_eV_per_atom": null, "unenhanced_sommerfeld_coefficient_mJ_per_K2_per_mol_of_atoms": null, "density_g_per_cm3": 6.81, "volume_Å3_per_atom": 26.72, "magnetic_order": "ferromagnetic", "kind_of_order_is_decided_in_this_method": true, "net_moment_μB_per_formula_unit": 6.15, "formation_energy_with_spin_orbit_eV_per_atom": -0.456, "band_gap_with_spin_orbit_eV": 0.0, "states_at_fermi_level_with_spin_orbit_per_eV_per_atom": null, "dimensions_of_bonding": 3, "is_polar": false, "nearest_neighbours_Å": {"V–Te": 2.68, "Hg–Te": 2.73}, "neighbours": {"Hg": "4 Te at 2.73 Å [HgTe₄ tetrahedron]", "V": "6 Te (3 at 2.68 and 3 at 2.84 Å) [VTe₆ octahedron, angles 74 to 100°]", "Te1": "1 Hg at 2.73 Å and 3 V at 2.84 Å", "Te2": "3 V at 2.68 Å"}, "shortest_distances_of_other_pairs_Å": {"V–V": 3.42}, "lowest_mixture_of_other_formulas": [{"formula": "VTe2", "space_group": "Pa-3", "share_of_atoms": 0.923, "formation_energy_eV_per_atom": -0.547, "structure_is_by_analogy": true}, {"formula": "Hg", "share_of_atoms": 0.077}], "energy_above_that_mixture_meV_per_atom": 51}, "structure": {"cell": {"a": 11.159}, "sites": [["Hg", "4a", 0, 0, 0], ["V", "16e", 0.3916, 0.3916, 0.3916], ["Te", "16e", 0.1413, 0.1413, 0.1413], ["Te", "16e", 0.6295, 0.6295, 0.6295]], "relaxed_in": "r²SCAN+rVV10", "before_relaxation": {"source": "a calculated one from the Alexandria database", "space_group": "F-43m", "cell": {"a": 11.23}, "sites": [["Hg", "4a", 0, 0, 0], ["V", "16e", 0.3925, 0.3925, 0.3925], ["Te", "16e", 0.1427, 0.1427, 0.1427], ["Te", "16e", 0.6295, 0.6295, 0.6295]]}}, "notes_on_the_results": {"notes": ["Through its 4 Te, Hg shares corners with 12 V. Through its 6 Te, V shares edges with 6 V, and corners with 3 Hg.", "The formation energy is relative to solid Hg, bcc V and trigonal Te.", "No value is given for the states at the Fermi level or the Sommerfeld coefficient, since the states vary too steeply with energy there for an average to describe them."], "on_the_method": {"known_error": "On compounds with a large volume per atom in our tests, it missed measured formation enthalpies by 0.06 eV per atom and volumes by 1.7% on average. Its competing phases and elements may have used any of our builds. Put on one zero, their energies agreed within 0.13 meV per atom in nine of ten, but about one magnetic run in fifty ended in another state."}}, "run_times": {"relaxation_and_ground_state": ["The learned potential PET-OMat, first guess at the structure, which DFT may not use (13 atoms): 7 s on 4 vCPUs (AMD EPYC).", "r²SCAN+rVV10 single point, 11 runs (13 atoms): from 10 s (5×5×5 k-mesh, light settings) to 31 s (4×4×4 k-mesh, spin-polarised, light settings) on 4 vCPUs (Intel Xeon), summing to 4.0 min.", "r²SCAN+rVV10 single point, 10 runs (spin-polarised): from 7 s (13 atoms, 5×5×5 k-mesh, light settings) to 78 s (26 atoms, 256 k-points) on 16 vCPUs, summing to 4.2 min.", "r²SCAN+rVV10 relaxation, 2 runs (spin-polarised): 11 s (13 atoms, 5×5×5 k-mesh, 5 steps) and 44 s (26 atoms, 32 k-points, 4 steps) on 16 vCPUs.", "r²SCAN+rVV10 single point with band energies, 2 runs (13 atoms, 8×8×8 k-mesh, spin-polarised): 42 s (bands at 12 k-points) and 56 s (bands at 47 k-points) on 16 vCPUs (Intel Xeon).", "r²SCAN+rVV10 single point with density of states (13 atoms, 4×4×4 k-mesh, 8×8×8 k-mesh for the density of states, spin-polarised): 14 s on 16 vCPUs (Intel Xeon).", "r²SCAN+rVV10+SOC single point with density of states (13 atoms, 4×4×4 k-mesh, 8×8×8 k-mesh for the density of states): 10 min on 16 vCPUs (Intel Xeon).", "Together these used 4.8 vCPU-hours."]}}